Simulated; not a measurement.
{"material": "amorphous Al₅₈Zr₃₅Hf₇ oxide", "nominal_atomic_percent": {"Al": 21.4, "Hf": 2.58, "O": 63.1, "Zr": 12.92}, "how_its_cells_were_made": "The learned potential PET-MAD-S 1.6 cooled 6 melts of about 101 atoms (starting temperature 3400 to 4200 K) at 74 to 93 K/ps, with its pressure corrected to DFT's, to 45% of their starting temperature, and then to 300 K in a few ps. VASP, in r²SCAN+rVV10 without spin, then relaxed each glass's atoms and volume at 0 K. Springs kept the hot anions from pairing. So fast a quench leaves more disorder than a real glass has, and the composition may really crystallise or unmix.", "cell": "Number 3 of 6. One cell's values scatter about the glass's.", "atoms_in_the_cell": {"Al": 20, "Hf": 3, "O": 62, "Zr": 13}, "structure": {"method": "A learned potential's quench, last relaxed in r²SCAN+rVV10 by our DFT code.", "cubic_cell_side_angstrom": 10.357, "positions_angstrom": {"Al": [[9.7, 2.94, 1.54], [2.57, 3.79, 2.11], [5.09, 6.9, 1.88], [0.29, 5.9, 9.2], [6.44, 9.46, 2.64], [9.58, 10.31, 2.32], [3.35, 6.44, 9.64], [9.03, 4.98, 6.34], [3.13, 9.5, 5.65], [9.27, 2.28, 4.76], [1.6, 1.14, 3.86], [9.12, 0.66, 9.19], [1.35, 8.22, 1.31], [5.46, 7.25, 4.82], [7.31, 2.07, 2.72], [4.0, 10.0, 0.63], [0.48, 4.85, 4.21], [10.35, 5.58, 1.51], [5.9, 1.22, 8.91], [2.76, 6.31, 3.34]], "Hf": [[1.22, 1.66, 7.25], [1.66, 8.81, 8.08], [0.27, 7.93, 4.75]], "O": [[8.19, 1.28, 5.76], [9.47, 8.73, 6.24], [1.56, 7.75, 3.05], [3.77, 4.75, 3.28], [8.92, 6.55, 2.02], [1.15, 2.85, 1.41], [9.7, 1.47, 0.37], [5.69, 0.87, 7.19], [10.12, 9.01, 1.16], [7.64, 3.81, 6.9], [4.83, 5.94, 5.97], [4.63, 5.32, 9.13], [9.75, 2.01, 8.01], [6.5, 0.73, 3.73], [7.56, 1.65, 9.19], [10.01, 3.76, 5.38], [9.92, 4.45, 0.13], [2.05, 2.17, 9.1], [6.43, 7.99, 1.52], [7.88, 10.05, 1.78], [6.96, 4.45, 9.34], [3.57, 4.01, 0.66], [4.8, 9.84, 2.17], [4.59, 8.6, 5.93], [9.73, 4.3, 2.83], [4.31, 7.25, 3.46], [7.55, 3.23, 4.16], [9.75, 6.14, 4.91], [0.55, 0.0, 8.81], [2.63, 0.09, 7.1], [2.07, 5.36, 8.97], [1.79, 8.4, 5.97], [9.16, 1.67, 3.01], [6.59, 8.6, 4.21], [2.41, 3.24, 6.75], [8.38, 9.39, 9.32], [9.84, 4.85, 7.93], [7.09, 9.07, 6.91], [2.01, 5.57, 4.91], [3.4, 7.91, 8.56], [5.1, 10.1, 9.59], [4.97, 3.69, 7.05], [7.86, 6.27, 6.79], [2.34, 9.36, 0.28], [2.57, 2.58, 3.52], [4.9, 2.52, 9.41], [0.97, 0.39, 2.44], [7.87, 3.28, 1.41], [6.24, 7.34, 8.49], [4.84, 2.62, 4.73], [8.78, 6.76, 9.63], [1.48, 5.24, 2.51], [0.31, 7.42, 8.15], [3.65, 7.02, 0.91], [5.67, 2.4, 1.97], [6.06, 5.43, 1.69], [0.53, 1.35, 5.23], [3.33, 1.21, 1.21], [9.47, 9.31, 3.83], [6.74, 6.07, 4.27], [0.87, 6.74, 0.43], [3.02, 0.16, 4.28]], "Zr": [[7.67, 5.11, 2.96], [8.33, 8.1, 0.69], [6.14, 5.37, 7.62], [7.92, 9.71, 5.23], [3.33, 3.67, 8.65], [1.44, 1.07, 0.4], [8.5, 7.85, 7.9], [8.69, 3.53, 9.03], [5.61, 3.84, 0.49], [3.7, 4.27, 5.3], [6.39, 2.39, 5.99], [5.27, 8.9, 7.84], [4.38, 1.35, 3.1]]}}, "density": {"method": "The volume that VASP's r²SCAN+rVV10 gave after the learned potential's quench.", "known_error": "It was 4% from the measured density (root mean square) in 45 oxide glasses and dense films.", "g_per_cm3": 4.86}, "thermal_conductivity": {"method": "Calculated by the harmonic theory of Allen and Feldman, in r²SCAN+rVV10 without spin, by our plane-wave PAW DFT code. That relaxed the cell's atoms again at its volume, to 0.003 eV/Å, and found its force constants by perturbation theory, at 500 eV and Γ. They were interpolated to 4×4×4 wavevectors, with the long-ranged forces of the Born charges. A mode's diffusivity sums its couplings to the others by the heat flux, and we gave that sum's delta function a Gaussian's standard deviation of 1.4 meV, which is four spacings of the lower half of the modes. The modes have Bose–Einstein statistics, and the structure is frozen at every temperature. Anharmonicity, the long free paths of sound waves, any electrons' heat and a film's interfaces are left out.", "known_error": "It usually reads low, and it failed its check on films. For about 55 bulk oxide glasses at room temperature, it gave a median 0.8 of the measured value, and 0.65 to 1.1 for eight in ten. About a quarter of those were measured as diffusivities, which we multiplied by our own heat capacities. For 19 oxide and nitride films the median was 0.8 too, but that range was 0.5 to 1.6, and it predicted the changes between one laboratory's films no better than assuming none. In–Zn and In–Ga–Zn oxides read 0.45 to 0.75, and no oxide of Hf or Zr could be checked. Other temperatures are nearly unchecked, and the cold values can be much lower still, as Si₃N₄'s was at 100 K.", "at_300_k_w_per_m_k": 1.09, "along_x_y_and_z_at_300_k_w_per_m_k": [1.19, 1.07, 1.03], "by_temperature_w_per_m_k": {"100 K": 0.452, "150 K": 0.683, "200 K": 0.863, "250 K": 0.997, "300 K": 1.09, "400 K": 1.22, "500 K": 1.29, "600 K": 1.33}}, "dielectric_response": {"method": "Perturbation theory in r²SCAN+rVV10 by our DFT code, on a shifted 2×2×2 mesh, with the ions' part from the harmonic modes at Γ. One soft mode can dominate that part in a cell.", "known_error": "These weren't themselves checked against measurements. In 356 oxide cells both constants were a median 2% above those of a method in VASP, whose static constant erred by about 25% against measured oxides. That one was 1.6 to 1.8 times too high for five of nine films with much La or Zr, and only 0.4 to 0.6 of the four highest measured constants, those of Nb₂O₅, SrTa₂O₆, LaLuO₃ and a bismuth borate.", "electronic_dielectric_constant": 3.74, "static_dielectric_constant": 15.2, "mean_born_charges_e": {"Al": 2.97, "Hf": 4.72, "O": -2.2, "Zr": 4.85}}, "run_times": ["r²SCAN+rVV10 relaxation, perturbation theory with a field and Allen–Feldman sums in our DFT code (98 atoms): 413 s on 16 vCPUs (AMD EPYC)."]}